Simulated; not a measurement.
{"formula": "Ce2U3O10", "space_group": "P-1", "property": "plasma frequency and Fermi velocity", "method": {"name": "r²SCAN+U (U = 1 eV on Ce and 1 eV on uranium)", "program": "The DFT code and BoltzTraP2 26.3.1", "known_error": "In our tests on 28 metals, its plasma frequencies missed the measured ones by 13% in the median and were mostly too high, most of all in the magnets Fe and FeSn, at 1.7 and 2.6 times the measured."}, "notes": ["BoltzTraP2 interpolated the bands from 1668 irreducible k-points. The sums over the Fermi surface are at 300 K, without spin–orbit coupling. The plasma frequency is Drude's, unscreened. All electrons are taken to have one mean free path λ, which isn't calculated. Correlations that make electrons heavier are left out.", "In reality an actinide's 5f bands are much changed by spin–orbit coupling and by correlation, which are left out, so these figures are only a rough guide wherever those bands reach the Fermi level.", "These figures depend on the U, and this method can leave a real Mott insulator metallic.", "These are the figures of the magnetic order that is given, and can change much with that order.", "Where Ce's 4f states lie at the Fermi level, their correlation can make the real velocity and plasma frequency far lower.", "The remaining notes are on the crystal's structure and ground state.", "The ground state's moments on uranium are the spins alone, without the orbital moments that spin–orbit coupling brings. The real moments on uranium, and their order, may be quite different, or they may vanish.", "An order of f orbitals can distort a crystal far more here than it really does.", "r²SCAN+U can choose the wrong magnetic order, or give one to a crystal that really has none."], "caution": "Some of these results are doubtful; see the notes after them.", "values": {"plasma_frequency_eV": 0.21, "rms_fermi_velocity_1e5_m_per_s": 0.27, "resistivity_times_mean_free_path_1e-16_ohm_m2": 326, "lowest_plasma_frequency_eV": 0.13, "highest_plasma_frequency_eV": 0.28, "resistivity_times_mean_free_path_along_best_axis_1e-16_ohm_m2": 199, "resistivity_times_mean_free_path_along_worst_axis_1e-16_ohm_m2": 680, "spin_polarisation_of_current_percent": 100}, "structure": {"cell": {"a": 5.471, "b": 6.682, "c": 6.7, "alpha": 80, "beta": 66.28, "gamma": 65.87}, "sites": [["Ce", "2i", 0.1964, 0.4012, 0.2012], ["U", "1a", 0, 0, 0], ["U", "2i", 0.4018, 0.8004, 0.3977], ["O", "2i", 0.0259, 0.0925, 0.2926], ["O", "2i", 0.168, 0.2921, 0.8926], ["O", "2i", 0.2569, 0.5105, 0.4904], ["O", "2i", 0.329, 0.7158, 0.0856], ["O", "2i", 0.4668, 0.9085, 0.6957]], "relaxed_in": "r²SCAN+U (U = 1 eV on Ce and 1 eV on uranium)", "starting_structure": "a calculated one from the Alexandria database"}, "ground_state": {"method": "r²SCAN+U", "program": "dft", "energy_above_hull_meV_per_atom": 6, "magnetic_order": "ferromagnetic"}, "notes_on_the_results": {"notes": ["The plasma frequency is 0.28 eV at 25° from [11−1], 0.19 at 9° from [1−10] and 0.13 at 19° from c, with a root mean square of 0.21.", "The resistivity times λ is 199 × 10⁻¹⁶ Ω m² at 25° from [11−1], 372 at 14° from [1−10] and 680 at 18° from [011], with a harmonic mean of 326.", "The mean plasma frequency is 0.21 eV for the majority spin and 0.00 eV for the minority spin, which add in squares. In these sums the two spins have 0.32 and 0.00 states per eV and atom. With one relaxation time, the current's spin polarisation is 100%, in favour of the majority spin.", "A plasma frequency under 0.2 eV may be mostly the k-mesh's noise.", "The remaining notes are on the crystal's structure and ground state.", "The crystal's relaxation began in space group C2/m with 15 atoms in the primitive cell, and didn't keep that symmetry.", "The ground state's Fermi level lies about 0.1 eV below a gap of about 0.4 eV, with 1 hole between them for every 15 atoms.", "The crystal comes out as a metal with its U, which suits insulators: a U favours moments, and an order of charges or orbitals that would open a gap can be missed."]}, "run_times": {"this_property": ["r²SCAN+U single point with band energies, 7 runs (15 atoms, 504 k-points, spin-polarised): from 3.0 min (bands at 542 k-points) to 8.8 min (bands at 556 k-points) on 16 vCPUs, summing to 40 min.", "BoltzTraP2, band interpolation and Boltzmann transport, 3 runs (15 atoms, 6 bands): from 4 s (221 irreducible k-points) to 13 s (1,668 irreducible k-points) on 4 vCPUs (Intel Xeon), summing to 21 s.", "Together these used 11 vCPU-hours."]}}